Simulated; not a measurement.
{"formula": "MgCrO4", "space_group": "Cmcm", "property": "point defect", "of": {"defect": "interstitial H"}, "method": {"name": "DD-RSH-CAM supercell at one k-point, with the atoms held where r²SCAN left them after a search in PBEsol, and corrected for its size", "program": "VASP 6.6.1, with our DFT code for the band gap and the permittivities, and pydefect 0.10.1 for the correction", "known_error": "This sort of defect wasn't checked systematically, but donors' levels deeper than 0.1 eV were 0.4 eV from measured ones on average, and anion vacancies' 0.2 eV."}, "notes": ["Charges from +1 to −1 were calculated, in a supercell of 96 atoms whose images lie 11.0 Å apart. There, at one mean-value k-point, away from Γ, VASP relaxed twelve defect structures with PBEsol, and then, with r²SCAN, the best at each charge that the defect held. A relaxation stops, often at its first step in the second functional, once it is predicted to gain under 4 meV more in the first or 8 meV in the second, and that gain is counted. One that runs out of steps may have up to 50 meV left. The size correction (after Kumagai and Oba) uses a static permittivity of 5.9 to 9.6 by axis.", "VASP then ran DD-RSH-CAM on three of the defect's structures and on the perfect cell, with the atoms held. Those are the states that were stable in r²SCAN or might become so, and the hybrid hasn't tested any other charge. The valence-band top is the perfect cell's highest level, moved by r²SCAN's step from its k-point to the true top, and the gap of 5.6 eV is DD-RSH-CAM's by our DFT code. DD-RSH-CAM's share of exact exchange falls from 100% at short range to 29% at long range, which is the inverse of the crystal's electronic permittivity, and is half way between at 0.3 Å. Where a band edge is made of d levels whose shell isn't full, DD-RSH-CAM's gap can be far too wide: by 1 to 3 eV in the monoxides from MnO to NiO (Liu et al., 2020, J. Phys.: Condens. Matter 32, 015502). In our tests it is 0.7 eV too wide in TiO₂, whose shell is empty, and in LiCoO₂, whose cobalt has no moment, it is 6.5 eV where HSE06 gives 4.2.", "Only its likeliest places were calculated, so a lower one may have been missed. Only the nearest neighbours are listed, so longer bonds may be left out.", "The remaining notes are on the crystal's structure and ground state.", "In a chromate or an alkali metal's vanadate, the gap in r²SCAN can be too wide, as four were by 15 to 23% in our tests."], "caution": "Some of these results are doubtful; see the notes after them.", "structure": {"cell": {"a": 5.485, "b": 8.314, "c": 6.345}, "sites": [["Mg", "4a", 0, 0, 0], ["Cr", "4c", 0, 0.3587, 0.25], ["O", "8f", 0, 0.2467, 0.0438], ["O", "8g", 0.2479, 0.973, 0.25]], "relaxed_in": "r²SCAN", "starting_structure": "a calculated one from the Materials Project"}, "values": {"host_band_gap_eV": 5.64, "stable_charges": [1, 0], "transition_levels": [{"charges": "+1/0", "above_valence_band_eV": 2.05, "below_conduction_band_eV": 3.58}]}, "ground_state": {"method": "r²SCAN", "program": "our DFT code", "energy_above_hull_meV_per_atom": 0, "magnetic_order": "none"}, "notes_on_the_results": {"notes": ["As the Fermi level rises through the gap, the defect's charge goes from +1 to 0. (+1/0) lies 2.05 eV above the valence-band top and 3.58 eV below the conduction-band bottom. No negative state was found to be stable in the gap.", "Counting from the valence-band top, the study from r²SCAN's energies, in HSE06's gap of 3.8 eV, has (+1/0) at 2.40 eV. That puts (+1/0) 1.39 eV below HSE06's conduction-band bottom.", "At a charge of +1, it has 1 O at 1.00 Å. At a charge of 0, with one unpaired electron and 69% of the atoms' spin on one Cr, it has 1 O at 0.99 Å.", "At a charge of 0, DD-RSH-CAM leaves a force of 1.3 eV/Å, net of any in the perfect cell, on an atom, so that state might gain up to some tenths of an eV by relaxing."]}, "run_times": {"this_property": ["Our DFT code, r²SCAN DFPT permittivity and Born charges with their ground state (12 atoms, 128 k-points, further k-points of its own for the field's response): 18 s on 4 vCPUs (Intel Xeon Platinum 8375C).", "Our DFT code, RPA@r²SCAN dielectric matrix at one q-point with its ground state (12 atoms, 4 k-points, 1,298 empty bands, 150 eV screening cutoff): 16 s on 16 vCPUs (AMD EPYC).", "Our DFT code, DD-RSH-CAM single point (12 atoms, 84 k-points): 18 s on 16 vCPUs (AMD EPYC 9R45).", "Our DFT code, DD-RSH-CAM's screened stand-in single point with band energies (12 atoms, 84 k-points, bands at 1 k-point): 48 s on 16 vCPUs (Intel Xeon 6975P-C).", "Our DFT code, r²SCAN single point (12 atoms, 60 k-points): 5 s on 4 vCPUs (AMD EPYC).", "Our DFT code, HSE06 single point with band energies (12 atoms, 84 k-points, bands at 1 k-point): 33 s on 16 vCPUs (AMD EPYC).", "Our DFT code, r²SCAN single point with band energies (12 atoms, 180 k-points, bands at 4 k-points): 7 s on 4 vCPUs (AMD EPYC).", "Our DFT code, r²SCAN DFPT Γ-point phonons, permittivity and Born charges with their ground state (12 atoms, 128 k-points, further k-points of its own for the field's response): 27 s on 16 vCPUs (AMD EPYC).", "pydefect, finite-size charge corrections, 15 runs: 2 to 3 s each on 4 vCPUs, summing to 33 s.", "Its runs, timed or not, include those on the perfect crystal, and the semilocal search for the defect's structures."]}}